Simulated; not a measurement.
{"formula": "GeO2", "space_group": "P4_2/mnm", "property": "point defect", "of": {"defect": "Mn on Ge's site"}, "method": {"name": "HSE06 supercell at one k-point, with the atoms held where r²SCAN left them after a search in PBEsol, and corrected for its size", "program": "VASP 6.6.1, with our DFT code for the band gap and the permittivities, and pydefect 0.10.1 for the correction", "known_error": "Twelve levels of V to Ni in five semiconductors, none an oxide or halide, lay 0.2 eV too near the valence band on average and up to 0.75."}, "notes": ["Charges from +3 to −1 were calculated, in a supercell of 96 atoms whose images lie 10.5 Å apart. There, at one mean-value k-point, away from Γ, VASP relaxed 25 defect structures with PBEsol, and then, with r²SCAN, the best at each charge that the defect held. A relaxation stops, often at its first step in the second functional, once it is predicted to gain under 4 meV more in the first or 8 meV in the second, and that gain is counted. One that runs out of steps may have up to 50 meV left. The size correction (after Kumagai and Oba) uses a static permittivity of 10.4 to 14.1 by axis.", "Where Mn has a partly filled d or f shell, its levels are less sure, since its structures and spins are r²SCAN's, and a hybrid too can misplace such a shell.", "Only the nearest neighbours are listed, so longer bonds may be left out.", "The remaining notes are on the crystal's structure and ground state.", "The gap in r²SCAN is typically 20 to 30% too narrow, by our tests."], "caution": "Some of these results are doubtful; see the notes after them.", "values": {"host_band_gap_eV": 3.73, "stable_charges": [0, -1], "transition_levels": [{"charges": "0/-1", "above_valence_band_eV": 2.53, "below_conduction_band_eV": 1.21}]}, "structure": {"cell": {"a": 4.411, "c": 2.87}, "sites": [["Ge", "2a", 0, 0, 0], ["O", "4f", 0.306, 0.306, 0]], "relaxed_in": "r²SCAN", "starting_structure": "a calculated one from the Materials Project"}, "ground_state": {"method": "r²SCAN", "program": "our DFT code", "energy_above_hull_meV_per_atom": 0, "magnetic_order": "none"}, "notes_on_the_results": {"notes": ["VASP then ran HSE06 on two of the defect's structures and on the perfect cell, with the atoms held. Those are the states that were stable in r²SCAN or might become so, and the hybrid hasn't tested any other charge. The valence-band top is the perfect cell's highest level, moved by r²SCAN's step from its k-point to the true top, and the gap of 3.7 eV is HSE06's by our DFT code.", "As the Fermi level rises through the gap, the defect's charge goes from 0 to −1. (0/−1) lies 2.53 eV above the valence-band top and 1.21 eV below the conduction-band bottom. No positive state was found to be stable in the gap.", "Counting from the valence-band top, the study from r²SCAN's energies, in the same gap, has (0/−1) at 3.20 eV.", "At a charge of 0, with three unpaired electrons and 97% of the atoms' spin on one Mn, it has 6 O at 1.89 Å, where Ge had 6 O at 1.88 to 1.91 Å. At a charge of −1, with four unpaired electrons and 95% of the atoms' spin on one Mn, it has 6 O at 1.92 to 2.01 Å, where Ge had 6 O at 1.88 to 1.91 Å.", "HSE06 often makes so wide a gap too narrow, by a few tenths of an eV or, in the widest, by over 2 eV, so levels may lie further from one edge or both than is given, and one just inside the true gap may be missed.", "The remaining notes are on the crystal's structure and ground state.", "The crystal's relaxation began in space group Pnnm with 6 atoms in the primitive cell, and ended within 0.03 Å of the higher symmetry of space group P4_2/mnm."]}, "run_times": {"this_property": ["Our DFT code, r²SCAN single point (6 atoms, 160 k-points): 4 s on 4 vCPUs (AMD EPYC).", "Our DFT code, HSE06 single point (6 atoms, 200 k-points): 8 s on 16 vCPUs (AMD EPYC).", "Our DFT code, r²SCAN single point with band energies (6 atoms, 490 k-points, bands at 4 k-points): 6 s on 4 vCPUs (AMD EPYC).", "Our DFT code, r²SCAN DFPT Γ-point phonons, permittivity and Born charges with their ground state (6 atoms, 250 k-points, further k-points of its own for the field's response): 23 s on 4 vCPUs (AMD EPYC).", "pydefect, finite-size charge corrections, 25 runs: 2 to 3 s each on 4 vCPUs (AMD EPYC), summing to 65 s.", "Its runs, timed or not, include those on the perfect crystal, and the semilocal search for the defect's structures."]}}